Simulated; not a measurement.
{"formula": "Rb2MnBr5", "space_group": "I4mm", "property": "relaxed structure and formation energy", "method": {"name": "r²SCAN+U+rVV10 (U = 1.7 eV on Mn)", "program": "dft", "known_error": "On oxides and halides with a U in our tests, it missed measured formation enthalpies by 0.03 eV per atom and volumes by 2% on average. Its competing phases and elements may have used any of our builds. Put on one zero, their energies agreed within 0.13 meV per atom in nine of ten, but about one magnetic run in fifty ended in another state."}, "notes": ["A learned potential took the relaxation's first steps, and DFT finished it. No distortion of lower symmetry was looked for, except any that an order of spins or orbitals brings, so the crystal may be unstable against one.", "The hull is built from a list of measured and predicted phases of these elements, in the same method. Most of those were relaxed by a learned potential and then loosely by DFT, which in a few left the potential's cell as it was.", "The energies of the metals with a U, and of O₂, F₂ and Cl₂, each have a shift that is fitted to measured formation enthalpies.", "A label such as Br1 counts that element's sites, in the structure's order.", "The formation energy is relative to bcc Rb, Mn's fitted energy and solid Br₂.", "Our list of phases has no other structure of this formula, so none was compared.", "In our tests on five chlorides and bromides, the gap in r²SCAN with a U was up to 1.5 eV too narrow.", "r²SCAN+U+rVV10 can choose the wrong magnetic order, or give one to a crystal that really has none."], "caution": "Some of these results are doubtful; see the notes after them.", "values": {"formation_energy_eV_per_atom": -1.462, "energy_above_hull_meV_per_atom": 45, "band_gap_eV": 0.54, "gap_is_direct": false, "least_direct_gap_eV": 0.75, "density_g_per_cm3": 3.74, "volume_Å3_per_atom": 34.69, "magnetic_order": "ferromagnetic", "kind_of_order_is_decided_in_this_method": true, "net_moment_μB_per_formula_unit": 4.0, "dimensions_of_bonding": 3, "is_polar": true, "nearest_neighbours_Å": {"Mn–Br": 2.48, "Rb–Br": 3.59}, "neighbours": {"Rb": "10 Br (4 at 3.59, 4 at 3.64 and 2 at 3.82 Å)", "Mn": "5 Br (4 at 2.48 and 1 at 2.49 Å) [MnBr₅ square pyramid]", "Br1": "1 Mn at 2.49 Å and 4 Rb at 3.82 Å", "Br2": "1 Mn at 2.48 Å and 4 Rb (2 at 3.59 and 2 at 3.64 Å)"}, "lowest_mixture_of_other_formulas": [{"formula": "RbMnBr3", "space_group": "Pnma", "share_of_atoms": 0.521, "formation_energy_eV_per_atom": -1.585, "structure_is_by_analogy": true}, {"formula": "RbBr3", "space_group": "Pnma", "share_of_atoms": 0.25, "formation_energy_eV_per_atom": -1.063, "structure_is_by_analogy": true}, {"formula": "Rb4MnBr6", "space_group": "R-3c", "share_of_atoms": 0.229, "formation_energy_eV_per_atom": -1.812, "structure_is_by_analogy": true}], "energy_above_that_mixture_meV_per_atom": 45}, "structure": {"cell": {"a": 7.593, "c": 9.627}, "sites": [["Rb", "4b", 0, 0.5, 0], ["Mn", "2a", 0, 0, 0.2131], ["Br", "2a", 0, 0, 0.954], ["Br", "8c", 0.2282, 0.2282, 0.2542]], "relaxed_in": "r²SCAN+U+rVV10 (U = 1.7 eV on Mn)", "before_relaxation": {"source": "a calculated one from the Alexandria database", "space_group": "I4mm", "cell": {"a": 7.781, "c": 9.986}, "sites": [["Rb", "4b", 0, 0.5, 0], ["Mn", "2a", 0, 0, 0.2141], ["Br", "2a", 0, 0, 0.9648], ["Br", "8c", 0.2214, 0.2214, 0.2559]]}}, "notes_on_the_results": {"notes": ["The relaxed crystal is itself among the listed phases, one from Alexandria.", "Occupations of the d shells' natural orbitals, out of 1 for each spin, with U = 1.7 eV on Mn: Mn, majority 1.00 × 3, 0.99, 0.75 and minority 0.23, 0.13, 0.06 × 2, 0.05.", "The electrons with a U may settle in several states, and this is the lowest that a search found in this cell.", "The band gap is indirect, from Γ to the zone-boundary point k = (0.5, 0.5, 0.5). Both edges of the gap belong to the majority spin. The least direct gap within one spin lies at Γ. Here k is in the reciprocal axes of the conventional cell."]}, "run_times": {"relaxation_and_ground_state": ["The learned potential PET-OMat, first guess at the structure, which DFT may not use (8 atoms): 7 s on 4 vCPUs (Intel Xeon).", "r²SCAN+U+rVV10 single point, 9 runs (spin-polarised): from 9 s (8 atoms, 3×3×3 k-mesh, light settings) to 34 s (8 atoms, 6×6×6 k-mesh) on 4 vCPUs, summing to 2.6 min.", "r²SCAN+U+rVV10 single point, 5 runs (spin-polarised): from 9 s (8 atoms, 256 k-points) to 66 s (32 atoms, 64 k-points) on 16 vCPUs, summing to 2.3 min.", "r²SCAN+U+rVV10 search for the lowest filling of the orbitals, 2 runs (8 atoms, 2×2×2 k-mesh, spin-polarised, light settings): 16 to 17 s each on 4 vCPUs.", "r²SCAN+U+rVV10 relaxation (8 atoms, 75 k-points, spin-polarised, 7 steps): 11 s on 16 vCPUs (AMD EPYC).", "r²SCAN+U+rVV10 single point with band energies, 2 runs (8 atoms, 256 k-points, spin-polarised): 11 s (bands at 31 k-points) and 16 s (bands at 62 k-points) on 16 vCPUs (AMD EPYC).", "Together these used 60 vCPU-minutes."]}}